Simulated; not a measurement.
{"formula": "TiB2", "space_group": "P6/mmm", "property": "relaxed structure and ground state", "method": {"name": "HSEsol", "program": "dft", "in_general": "The crystal is relaxed with density functional theory in a plane-wave PAW code, using HSEsol, a hybrid of PBEsol with a quarter of exact exchange at short range, with spin. DFT starts from a learned potential's guess (PET-MAD or PET-OMat) where that lies near the starting structure, and from the starting structure too where the guess goes far. A few collinear magnetic orders are tried wherever a moment survives, and the relaxation keeps the starting symmetry unless such an order lowers it. All this is at 0 K, for perfectly ordered crystals, without zero-point energy, spin–orbit coupling, a Hubbard U or long-range dispersion forces. Here r²SCAN relaxes each crystal first and searches its magnetic orders. HSEsol then relaxes it again on a coarser k-mesh, and its energy is corrected to the usual mesh by the change that r²SCAN shows between the two. In HSE06, where we tested it, that leaves an error of about 2 meV per atom in an insulator, and up to 20 in a metal. Where both functionals give a crystal no moments and a gap of over 0.15 eV, and r²SCAN shows that the coarser mesh displaces its structure, that is corrected in the same way.", "caveats": ["HSEsol keeps HSE06's screening length, which HSE06's authors chose partly by its agreement with 13 solids' measured band gaps."]}, "notes": ["HSEsol began from r²SCAN's result, and ran on a coarser k-mesh. Its energy is corrected to the usual mesh by the change that r²SCAN shows between the two, which in a metal leaves it uncertain by 5 to 20 meV per atom."], "values": {"volume_Å3_per_atom": 8.27, "density_g_per_cm3": 4.65, "formation_energy_eV_per_atom": -1.196, "band_gap_eV": 0.0, "magnetic_order": "none"}, "structure": {"cell": {"a": 3.003, "c": 3.176}, "sites": [["Ti", "1a", 0, 0, 0], ["B", "2d", "1/3", "2/3", 0.5]], "relaxed_in": "HSEsol", "starting_structure": "a measured one from the Crystallography Open Database", "before_relaxation": {"space_group": "P6/mmm", "cell": {"a": 3.029, "c": 3.228}, "sites": [["Ti", "1a", 0, 0, 0], ["B", "2d", "1/3", "2/3", 0.5]]}}, "measured": ["Measured at an unlisted temperature: a = 3.029 Å and c = 3.228 Å (Möhr et al., Zeitschrift für anorganische und allgemeine Chemie, 1996; COD 2002799). The relaxed volume is 3.3% smaller."], "notes_on_the_results": {"notes": ["Relaxed TiB₂: space group P6/mmm, 3 atoms in the primitive cell, 8.27 Å³ per atom, 4.65 g/cm³", "Neighbours: Ti has 12 B at 2.35 Å and 8 Ti (6 at 3.00 and 2 at 3.18 Å). B has 3 B at 1.73 Å and 6 Ti at 2.35 Å.", "Formation energy: −1.196 eV per atom, from ω-Ti (space group P6/mmm, ferrimagnetic in the lowest state that our search found in HSEsol, unlike the real metal; HSEsol puts this form 27 meV per atom lower than hcp Ti) and α-rhombohedral B (space group R-3m).", "Magnetism: no moments. No lower state with moments came from a search in r²SCAN, or from a start with high spins in HSEsol.", "r²SCAN had relaxed the crystal to 8.51 Å³ per atom.", "Band gap (HSEsol): none, so it is a metal."]}, "run_times": {"this_calculation": ["r²SCAN single point, 6 runs (3 atoms): from 2 s (10×10×10 k-mesh) to 12 s (1,584 k-points, spin-polarised, light settings) on 4 vCPUs, summing to 28 s.", "r²SCAN relaxation, 2 runs (3 atoms, 5 steps): 14 s (12×12×12 k-mesh) and 18 s (10,164 k-points) on 4 vCPUs.", "HSEsol single point, 3 runs (3 atoms, 10×10×10 k-mesh): from 17 s to 28 s (spin-polarised) on 16 vCPUs (AMD EPYC), summing to 69 s.", "HSEsol relaxation (3 atoms, 10×10×10 k-mesh, 5 steps): 2.5 min on 16 vCPUs (AMD EPYC).", "Together these used 62 vCPU-minutes."]}}